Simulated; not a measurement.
{"formula": "Ba2Pd3", "space_group": "Cmce", "property": "Bader charges", "method": {"name": "r²SCAN, with Bader's analysis of the density", "program": "our DFT code", "known_error": "In our tests on over 100 crystals, our DFT code's and VASP's mean charges of an element differed by 0.01 e in the median, and by about 0.3 e at most, in perchlorates, where our DFT code's match a calculation with all the electrons."}, "notes": ["A Bader charge is not an oxidation state: in a salt it's usually smaller, and in an alloy it also counts how the atoms share the space.", "Our own script averages the atoms' charges, and gives any maximum of the density on a bond between two like atoms of a non-metal or metalloid to those atoms.", "Electrons between the atoms, as in an electride, count as an atom's unless the density has a maximum there."], "values": {"mean_charges_e": {"Ba": 1.18, "Pd": -0.78}, "mean_basin_volumes_Å3": {"Ba": 26.5, "Pd": 24.8}}, "structure": {"cell": {"a": 5.621, "b": 10.599, "c": 8.548}, "sites": [["Ba", "8f", 0, 0.1521, 0.4076], ["Pd", "4a", 0, 0, 0], ["Pd", "8e", 0.25, 0.4062, 0.25]], "relaxed_in": "r²SCAN", "starting_structure": "a calculated one from the Open Quantum Materials Database"}, "ground_state": {"method": "r²SCAN", "program": "our DFT code", "energy_above_hull_meV_per_atom": 0, "magnetic_order": "none"}, "run_times": {"this_property": ["Our DFT code, r²SCAN single point with Bader charges (10 atoms, 400 k-points): 42 s on 4 vCPUs (AMD EPYC)."]}}